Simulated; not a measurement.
{"fragment": "TaNI", "formula": "TaNI", "face": "ε-TaN(10-11)", "about": "Part of a network of reactions for the thermal atomic layer deposition of TaN on itself. The slab was cut from the crystal at rev-vdW-DF2's lattice (a = 5.210, c = 2.913 Å), and is 9.2 Å thick, with its lowest 58% of atoms held and N outermost. In rev-vdW-DF2 it had the lowest surface energy of 12 endings with the film's own formula, of 4 low-index faces that aren't polar, each in its smallest cell. In rev-vdW-DF2's tests of this slab with Cl, CO and an adatom, a finer k-mesh than the energies' moved an energy of adsorption by up to 0.02 eV (0.7%), a wider cell (where the site was the same) by 0.006 eV (0.3%), and more held layers by 0.03 eV (1.1%), where the percentages are of those energies' mean size. Vibrations are taken on a rigid slab, so by the reduced mass the stretch of a bond to one of its N, other than H's, can be a quarter or more too low. The film is taken to be this form of the crystal, though it may grow in another, or be amorphous.", "method": "Plane-wave PAW DFT. rev-vdW-DF2 made the structures and vibrations, from starts that learned potentials proposed, and r²SCAN+rVV10, optB88-vdW and RPBE are single points on those structures. optB88-vdW is close kin to rev-vdW-DF2, so their agreement shows little, and RPBE has no dispersion, so it binds large fragments too weakly. A star marks what is adsorbed. Each fragment is alone in its cell on a clean face, where a film that grows is crowded and rough. Energies are electronic, with no zero-point energy unless they say so. The slab is Ta48N48, with its lowest 56 atoms held, in a cell of 1.12 nm² by 25 Å, with a dipole correction. Its k-mesh is 2×2 shifted for structures and 3×3 shifted for energies, which are extrapolated from a Gaussian smearing of 0.2 eV. Each energy had a search for lower electronic states. rev-vdW-DF2's also tested for a magnet, and the other methods have spin only where it found one. Free molecules and solids were relaxed in rev-vdW-DF2 too, in cells and meshes of their own, and each method has one cutoff for them and the slab. Atoms count as bonded within 1.22 times the sum of their covalent radii plus 0.1 Å, and hollows of different stacking aren't told apart. Wavenumbers are with the slab held still, so by the reduced mass the stretch of a bond to one of its atoms is too low, by up to about half where that atom is much the lighter.", "search": "The learned potential PET-MAD relaxed 112 starts, which were made by docking it at random sites. It then tried 64 changes to the lowest. Another learned potential relaxed 144 more starts. DFT relaxed 5 of the proposed structures.", "known_errors": ["Against 9 binding energies of H, O and small molecules on Ru, Rh and Ir, derived from measurements, the mean absolute error was 0.33 eV (29% of the mean size) in rev-vdW-DF2, 0.49 (43%) in r²SCAN+rVV10, 0.33 (29%) in optB88-vdW and 0.29 (25%) in RPBE. In rev-vdW-DF2, all of them were too strong. RPBE's error is mostly that of NH₃ and two alkanes, which it binds too weakly or not at all. In rev-vdW-DF2, 7 differences between them of over 0.2 eV (0.61 on average) were 25% off, and 100% had the right sign. So rev-vdW-DF2 missed our pass mark (0.2 eV and 25%, with differences under 50% off and 85% right in sign). Trends between faces are barely tested. No measured case had a halogen, a precursor or a large ligand, or was on Mo or a compound.", "In all 26 whole reactions that were checked against tabulated enthalpies (of metal halides, carbonyls and RuO₄), all four methods put the way from the gaseous precursor to the film too far uphill, by a mean 1.6 to 1.9 eV a molecule (47% to 57% of the mean size). Their spread doesn't show this error, and how it's shared among the steps is unknown.", "A random 75 early fragments were searched again, about three times as hard and from another seed. In rev-vdW-DF2 that found a state over 0.1 eV lower (3% of a mean formation energy) in 6 of them, by at most 0.8 eV. The larger ones among them had had about 50 to 65 starts on PET-MAD, where later ones have 112."], "first_starts_that_became_something_else_on_PET-MAD": {"TaN* + I*": 2}, "formation_energy_eV": {"reaction": "Ta(solid) + HI(g) + NH3(g) → TaNI* + 2 H2(g)", "rev-vdW-DF2": -3.0, "r²SCAN+rVV10": -3.16, "optB88-vdW": -3.21, "RPBE": -2.31, "range": "0.90 eV, 31% of their mean size (0.21 eV without RPBE)", "signs": "agree"}, "in_rev-vdW-DF2": {"bonded": "Ta to 2 N and 4 Ta; N to 2 Ta", "bonds_to_the_slab_Å": {"Ta1–N(s)": [1.97, 2.08], "Ta1–Ta(s)": [2.86, 3.0, 3.01, 3.51], "N3–Ta(s)": [2.11, 2.28]}, "own_bonds_Å": {"Ta1–I2": 2.68, "Ta1–N3": 1.89}, "bader_charge_e": 0.03, "bader_charges_e": {"Ta1": 1.93, "I2": -0.51, "N3": -1.39}, "work_function_eV": {"clean": 4.28, "with_it": 4.57}, "d_band_centre_of_the_bonded_atoms_when_clean_eV": 0.95, "largest_move_of_a_slab_atom_Å": 0.19, "wavenumbers_cm-1": "19 25 93 128 174 225 307 478 683", "poses_and_their_eV_above_it_on_the_structures_mesh": [["Ta to 2 N and 4 Ta; N to 2 Ta", 0.0], ["Ta to 2 N and 4 Ta; I to 1 Ta; N to 2 Ta", 0.07], ["Ta to 2 N and 4 Ta; N to 2 Ta", 0.14], ["Ta to 2 N and 4 Ta; I to 1 Ta; N to 1 Ta", 0.19]], "structure_Å": "Ta1 0.00 0.00 1.05; I2 -0.33 1.03 3.50; N3 1.51 -1.11 0.80; Ta(s) -1.64 0.31 -1.28; Ta(s) 0.43 -2.36 -0.77; Ta(s) 0.32 2.92 -0.87; N(s) 0.43 0.89 -0.78; Ta(s) 2.58 0.19 -0.48; N(s) -1.21 -1.28 0.17"}, "run_times": ["a search for a fragment's poses with the learned potential PET-MAD (99 atoms): 648 s on 16 vCPUs (Intel Xeon).", "relaxations with a learned potential, and not DFT (99 atoms): 20 s on one shared H100.", "rev-vdW-DF2 relaxation of a slab, 6 runs (96 to 99 atoms): 72 to 749 s each on 16 vCPUs (AMD EPYC, Intel Xeon).", "rev-vdW-DF2 single point on a slab, with a search for lower electronic states, 4 runs (96 to 99 atoms): 51 to 1,285 s each on 16 vCPUs (Intel Xeon).", "r²SCAN+rVV10 single point on a slab, with a search for lower electronic states, 2 runs (96 to 99 atoms): 271 to 514 s each on 16 vCPUs (AMD EPYC, Intel Xeon).", "optB88-vdW single point on a slab, with a search for lower electronic states, 2 runs (96 to 99 atoms): 78 to 349 s each on 16 vCPUs (AMD EPYC, Intel Xeon).", "RPBE single point on a slab, with a search for lower electronic states, 2 runs (96 to 99 atoms): 124 to 153 s each on 16 vCPUs (AMD EPYC, Intel Xeon).", "rev-vdW-DF2 force constants of an adsorbate by finite differences in the DFT code (99 atoms): 572 s on 16 vCPUs (AMD EPYC)."]}